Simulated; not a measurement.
{"formula": "Sb2O3", "space_group": "Pccn", "property": "surface energy and band edges", "of": {"face": "(1 0 0)", "termination": "Sb, with O at 0.53 Å beneath it as cut"}, "method": {"name": "r²SCAN on a slab, with HSE06 for the band edges that are marked so", "program": "dft", "known_error": "In our tests on ten faces, ionisation energies were on average 0.4 eV off in HSE06 and 0.8 in r²SCAN, and up to 1.1 and 1.7 too low (MgO), and seven faces' affinities 0.3 and 0.4 eV off on average, and up to 0.9 and 1.2; the surface energy is untested."}, "notes": ["The cut breaks 5.9 Sb–O (2.55 Å) bonds per nm², for the two new faces together.", "The slab is bare and stoichiometric. A learned potential (PET-OMat) chose its cut and starting positions, from which r²SCAN relaxed it, with its middle held. A reconstruction may have been missed.", "The values leave out spin–orbit coupling.", "The remaining notes are on the crystal's structure and ground state.", "The gap in r²SCAN is typically 20 to 30% too narrow, by our tests."], "caution": "Some of these results are doubtful; see the notes after them.", "values": {"surface_energy_J_per_m2": 0.12, "ionisation_energy_eV": 5.27, "electron_affinity_eV": 2.61, "ionisation_energy_hse06_eV": 5.61, "electron_affinity_hse06_eV": 2.41, "gap_at_face_eV": 2.66, "tensile_surface_stress_averaged_over_directions_N_per_m": 0.1, "outer_atoms_move_out_from_slab_middle_A": {"Sb": -0.11}}, "structure": {"cell": {"a": 5.029, "b": 12.519, "c": 5.438}, "sites": [["Sb", "8e", 0.0465, 0.1274, 0.1786], ["O", "4c", 0.25, 0.25, 0.5247], ["O", "8e", 0.152, 0.0592, 0.8567]], "relaxed_in": "r²SCAN", "starting_structure": "a measured one from the Crystallography Open Database", "slab": {"atoms": 80, "thickness_A": 20.1, "surface_cell": {"a": 5.44, "b": 12.52, "gamma": 90.0}}}, "ground_state": {"method": "r²SCAN", "program": "dft", "energy_above_hull_meV_per_atom": 0, "magnetic_order": "none"}, "notes_on_the_results": {"notes": ["The face is weakly bound and r²SCAN lacks long-range dispersion forces, so its surface energy may be too low.", "The remaining notes are on the crystal's structure and ground state.", "The crystal's relaxation moved far from the starting structure."]}, "run_times": {"this_property": ["The learned potential PET-OMat, first guess at the structure, which DFT may not use (20 atoms): 10 s on 4 vCPUs (AMD EPYC).", "The learned potential PET-OMat, screening and relaxations of candidate slabs, 4 runs: from 27 s (at most 128 atoms, 1 face) to 7.0 min (at most 128 atoms, 14 faces) on 16 vCPUs, summing to 15 min.", "r²SCAN relaxation in a fixed cell, 6 runs (cell with vacuum): from 9 s (20 atoms, 12 k-points, 6 steps) to 56 s (100 atoms, 6 k-points, 5 steps) on 16 vCPUs (AMD EPYC), summing to 3.4 min.", "r²SCAN single point, 5 runs (cell with vacuum): from 14 s (40 atoms, 16 k-points) to 48 s (100 atoms, 8 k-points) on 16 vCPUs (AMD EPYC), summing to 2.2 min.", "r²SCAN single point, 7 runs: from 7 s (20 atoms, 9 k-points, cell with vacuum) to 31 s (60 atoms, 3 k-points, cell with vacuum) on 4 vCPUs (AMD EPYC), summing to 1.9 min.", "r²SCAN single point with band energies, 3 runs (cell with vacuum): from 29 s (40 atoms, 16 k-points, bands at 28 k-points) to 96 s (100 atoms, 8 k-points, bands at 18 k-points) on 16 vCPUs (AMD EPYC), summing to 3.3 min.", "r²SCAN single point with band energies, 2 runs (20 atoms, bands at 1 k-point): 11 s (24 k-points) and 13 s (36 k-points) on 4 vCPUs (AMD EPYC).", "HSE06 single point (20 atoms, 36 k-points): 23 s on 16 vCPUs (AMD EPYC).", "HSE06 single point, 3 runs (cell with vacuum): from 20 s (20 atoms, 9 k-points) to 63 s (60 atoms, 3 k-points) on 16 vCPUs (AMD EPYC), summing to 2.3 min.", "Together these used 7.1 vCPU-hours.", "These runs were for 3 cuts of its faces together."]}}